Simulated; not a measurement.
{"formula": "Co5Ga4Ge", "space_group": "P4/mmm", "property": "optical response and colour of a metal", "method": {"name": "r²SCAN", "program": "dft", "known_error": "In our tests on 21 metals, its reflectance near 633 nm missed the measured one by 4 percentage points in the median, but by 19 to 28 in copper, TiN and AuAl₂, and in an earlier test by 38 in VN."}, "notes": ["The spectrum is that of independent particles, without local fields or spin–orbit coupling. The free electrons' damping isn't calculated, but taken as 0.1 eV. The transitions between bands are smeared by 0.1 eV, and their lifetimes, which would smooth peaks and dips, are left out.", "A reflectance is a flat surface's at normal incidence, and the colour is that of its mirror reflection in daylight. They and ε are means over polarisations. The film is free-standing and has that mean ε, and the sunlight is AM1.5G. The sphere is far smaller than the wavelength, and a value for a range is a mean over photon energy.", "These are the figures of the magnetic order that is given, and can change much with that order. The plasma energy and colour can be far off if the moments are false.", "The lowest plasmon is taken as the first energy at which ε₁ rises through zero with an ε₂ under 2, or under 5 if that zero is sharp. The strongest peak of energy loss can lie far higher. Over 8 eV ε₁ often grazes zero, so the plasmon can be many eV wide, and another zero could have counted. Its energy hasn't been tested against measurement.", "The remaining notes are on the crystal's structure and ground state.", "r²SCAN puts the magnetic metals Cr, Fe and Co too low in energy beside many of their compounds, so one that has been made can seem unstable, most of all where that element is among its competing phases.", "r²SCAN can give a metal moments that are too large, or that the real one lacks, and can choose the wrong order."], "caution": "The crystal's structure or ground state is in some doubt; see the notes after the results.", "values": {"unscreened_plasma_energy_of_free_electrons_eV": 4.37, "least_unscreened_plasma_energy_over_polarisations_eV": 2.8, "polarisation_of_plasmon_and_onset": "across c", "lowest_plasmon_eV": 19.79, "interband_onset_eV": null, "reflectance_percent": {"450 nm": 44, "550 nm": 47, "633 nm": 48, "650 nm": 48}, "permittivity_at_633_nm": {"ε1": 2.2, "ε2": 16}, "interband_ε2": {"0.5 eV": 38, "0.75 eV": 28, "1 eV": 21, "1.25 eV": 19, "1.5 eV": 18, "2 eV": 15, "3 eV": 9.4, "5 eV": 12}, "colour_CIELAB": {"L*": 74, "a*": -1, "b*": 3, "C*": 4}, "sunlight_absorbed_by_an_opaque_piece_percent": 47, "daylight_through_a_10_nm_film_percent": 29, "width_of_hyperbolic_range_eV": 0.0, "absorption_of_a_small_sphere_in_water_um2_per_um3": {"400 to 700 nm": 18, "700 to 1350 nm": 7.1}, "mean_interband_ε2_from_800_to_2500_nm": 23}, "structure": {"cell": {"a": 2.876, "c": 14.172}, "sites": [["Co", "1a", 0, 0, 0], ["Co", "2g", 0, 0, 0.1983], ["Co", "2g", 0, 0, 0.4014], ["Ga", "2h", 0.5, 0.5, 0.0991], ["Ga", "2h", 0.5, 0.5, 0.2974], ["Ge", "1d", 0.5, 0.5, 0.5]], "relaxed_in": "r²SCAN", "starting_structure": "a calculated one from the Alexandria database"}, "ground_state": {"method": "r²SCAN", "program": "dft", "energy_above_hull_meV_per_atom": 42, "magnetic_order": "ferrimagnetic", "kind_of_order_is_decided_in_this_method": false}, "notes_on_the_results": {"notes": ["The DFT code found the electrons' ground state again for the spectrum, with its own PAW datasets, at the structure that an earlier build had relaxed. The spectrum's ε₁ includes, at each photon energy, the part from the empty bands above those that are summed, and from the atoms' cores where their datasets allow that.", "The free electrons' plasma energy is 4.37 eV (5.0 across c and 2.8 along c). The plasmon is given for light polarised across c, where the crystal conducts best. That polarisation's ε₁ first rises through zero at 1.47 eV, but with an ε₂ of 16 that is too damped to count as a plasmon. The lowest zero that is sharp, or has little loss, is the plasmon at 19.79 eV.", "Up to 8 eV, the mean ε₂ of the transitions between bands has a local peak of 18 at 6.3 eV. For light polarised across c, the ε₂ of the transitions between bands is already over 1 at 0.3 eV, the lowest energy that is looked at, so no onset is given. A clear window, in which it stays under 1 just above the plasmon, is looked for only where the plasmon lies under 5 eV.", "At 633 nm, depending on the polarisation, it reflects 47% across c and 49% along c, a contrast of 2 points.", "Between 0.5 and 5 eV, a small sphere of it in water absorbs with its most prominent peak at 3.28 eV, where its cross-section for each volume is 29 μm² per μm³ and ε is 2.1 + 7.2i for the polarisation that absorbs most. The sphere's plasmon needs ε₁ near −3.5 and a small ε₂.", "From 1.07 eV to 1.46 eV, ε₁ is negative for one polarisation and positive for another, and that is the widest of several such stretches. But to count as hyperbolic it has to be larger in size than ε₂ in both, and no such range is 0.05 eV wide. Within that stretch it comes nearest at 1.22 eV, where ε is −4.7 + 17i across c and 6.3 + 24i along c.", "The remaining notes are on the crystal's structure and ground state.", "The magnetic order is undecided, since the lowest states are too close to rank with confidence."]}, "run_times": {"this_property": ["r²SCAN single point with independent-particle optics (10 atoms, 784 k-points, 66 empty bands, k·p interpolation between the k-points, spin-polarised): 3.3 min on 16 vCPUs (Intel Xeon)."]}}